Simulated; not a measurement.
{"material": "amorphous Si₅₇Sr₂₀Ca₁₅Al₈ oxynitride with 51% N", "family": "silicate glasses and oxynitrides", "design": {"base": "Si", "second": "Al", "second_percent": 8, "third": "Sr", "third_percent": 20, "fourth": "Ca", "fourth_percent": 15, "nitrogen": 51}, "nominal_atomic_percent": {"Al": 3.5, "Ca": 6.57, "N": 28.66, "O": 27.54, "Si": 24.97, "Sr": 8.76}, "method": "One cell of this glass, which learned potentials quenched from the melt and DFT then relaxed. One cell's values scatter about the glass's. Springs kept the hot anions from pairing. So fast a quench leaves more disorder than a real glass has, and the composition may really crystallise or unmix. VASP then calculated the cells in r²SCAN+rVV10 at one k-point, without spin. A cell counts as relaxed if no force is over 0.15 eV/Å. A learned potential proposes how the ions follow a strain or a field, and directions in which it slides are pinned. That can leave one cell's modulus a fifth too high. The moduli are Voigt's averages, an upper bound. Neighbours are counted within 1.32 times the cation's usual distance to its three nearest anions, and their means are over the cations. The mean bond length averages each kind of bond's median. The formation energy is from the elements' crystals and molecules, whose runs had their own cutoff and k-meshes, with no correction. The electrons' responses are plain r²SCAN's. The spectrum is of independent electrons on a finer mesh, with the empty bands raised by HSE06's shift. Tauc's line is fitted where α is 30,000 to 200,000 per cm, and no gap is given where it ends well below the cells' lowest transitions. The index is at 633 nm, from ε∞ in a finite field, with that spectrum's dispersion.", "check_against_measurements": {"summary": "Against measurements on dense films and bulk glasses of oxides and oxynitrides, this method's mean error, and its root-mean-square error in a change, were: density 1% low and 5% (45 cases); Young's modulus 18% low and 21% (29 cases); index 1% high and 3% (34 cases); dielectric constant κ 3% low and 37% (76 cases); Tauc gap 13% low and 23% (31 cases, and 1 with no value). Over amorphous materials of all sorts, they were 1% high and 2% for 50 bond lengths, and 1% high and 13% for 53 coordination numbers. No formation energy or thermal conductivity was compared.", "properties": {"density": {"bar": "met", "least_change_taken_as_resolved": "12%"}, "Young's modulus": {"bar": "missed, with an error in a change of 21% (23% among films), against a bar of 11% and 64% for predicting no change", "least_change_taken_as_resolved": "26%"}, "refractive index": {"bar": "missed, with an error in a change of 4.1% among films, against a bar of 3.5% and 19% for predicting no change", "least_change_taken_as_resolved": "7%"}, "dielectric constant κ": {"bar": "missed, with an error in a change of 37% (45% among films), against a bar of 15% and 90% for predicting no change", "least_change_taken_as_resolved": "57%"}, "Tauc gap": {"bar": "missed, with an error in a change of 23%, against a bar of 9% and 39% for predicting no change", "least_change_taken_as_resolved": "26%"}, "mean bond length": {"bar": "missed, with an error in a change of 2.7% among films, against a bar of 2% and 22% for predicting no change", "least_change_taken_as_resolved": "4%"}, "mean coordination number": {"bar": "missed, with an error in a change of 13% (15% among films), against a bar of 10% and 69% for predicting no change", "least_change_taken_as_resolved": "17%"}}}, "atoms_in_the_cell": {"Al": 4, "Ca": 6, "N": 28, "O": 27, "Si": 24, "Sr": 9}, "density_g_per_cm3": 3.26, "youngs_modulus_gpa": 107.657, "mean_coordination": 4.814, "mean_bond_length_angstrom": 2.114, "formation_energy_ev_per_atom": -2.173, "static_dielectric_constant": 8.49, "refractive_index": 1.826, "tauc_gap_ev": 4.85, "bulk_modulus_gpa": 81.696, "shear_modulus_gpa": 42.041, "electronic_dielectric_constant": 3.249, "hse06_gap_between_levels_at_gamma_ev": 4.108, "failures": [], "structure_from_the_learned_potential": {"cubic_cell_side_angstrom": 11.042, "positions_angstrom": {"Al": [[0.408, 1.97, 6.159], [2.523, 4.355, 6.665], [8.222, 6.663, 2.131], [8.052, 11.021, 5.896]], "Ca": [[2.536, 4.591, 2.961], [8.081, 6.364, 5.837], [1.073, 9.425, 9.704], [0.098, 9.377, 4.683], [6.354, 8.85, 2.006], [3.745, 6.552, 0.584]], "N": [[5.983, 1.797, 1.309], [8.487, 7.997, 0.947], [0.833, 7.164, 9.073], [3.444, 8.945, 9.407], [10.045, 2.242, 5.029], [0.658, 7.498, 6.085], [3.99, 0.798, 5.069], [10.167, 4.387, 10.096], [2.202, 2.183, 3.375], [2.743, 5.619, 5.226], [5.643, 6.634, 5.544], [9.284, 7.23, 7.722], [3.377, 8.961, 1.344], [0.521, 3.555, 1.77], [1.418, 4.568, 8.142], [8.415, 9.413, 9.454], [10.46, 2.683, 7.559], [8.12, 1.378, 7.049], [2.16, 0.337, 9.273], [10.756, 0.82, 2.691], [1.473, 0.8, 1.009], [3.523, 6.078, 9.33], [3.345, 7.711, 6.861], [0.744, 2.635, 10.082], [5.204, 9.546, 6.128], [7.512, 10.553, 0.761], [0.799, 9.247, 2.408], [10.344, 10.133, 0.22]], "O": [[2.066, 6.77, 2.144], [3.432, 2.004, 10.582], [8.273, 1.811, 3.11], [8.875, 6.505, 3.733], [1.282, 0.513, 5.543], [1.546, 5.186, 10.866], [5.477, 8.199, 11.006], [7.004, 3.91, 2.612], [8.27, 4.035, 6.058], [2.042, 2.754, 5.999], [4.771, 10.841, 10.685], [6.415, 6.397, 2.326], [4.343, 4.279, 6.599], [5.167, 10.041, 3.363], [4.92, 4.605, 3.983], [4.58, 1.01, 8.19], [8.156, 9.525, 6.798], [8.502, 2.849, 0.721], [7.371, 4.746, 10.304], [6.612, 0.425, 5.019], [6.737, 1.334, 9.807], [9.23, 10.74, 4.59], [2.49, 8.282, 4.249], [4.584, 4.683, 1.472], [9.086, 5.334, 1.261], [10.728, 9.319, 7.824], [5.493, 7.698, 8.078]], "Si": [[3.838, 7.539, 8.543], [0.476, 3.932, 0.143], [10.997, 7.51, 7.629], [2.235, 7.24, 5.597], [2.251, 8.373, 2.531], [9.037, 2.659, 6.469], [0.123, 3.612, 8.758], [7.381, 2.455, 1.914], [3.788, 0.737, 9.528], [8.73, 4.344, 11.035], [0.953, 1.959, 2.262], [9.09, 8.913, 8.001], [2.529, 1.505, 4.866], [4.509, 5.42, 5.381], [6.488, 0.638, 0.189], [5.216, 10.631, 4.846], [5.045, 7.93, 6.418], [1.796, 1.425, 10.505], [5.734, 4.942, 2.583], [8.715, 9.497, 0.137], [9.567, 1.099, 3.835], [1.838, 5.815, 9.273], [4.175, 9.17, 10.913], [0.233, 10.611, 1.551]], "Sr": [[5.844, 2.347, 6.289], [6.273, 10.245, 8.365], [5.315, 3.538, 10.349], [2.9, 10.295, 6.99], [10.937, 7.201, 0.749], [9.168, 1.108, 9.488], [7.316, 7.068, 9.743], [3.887, 0.612, 2.168], [9.495, 4.224, 3.503]]}}, "structure_relaxed_by_dft": {"cubic_cell_side_angstrom": 11.031, "positions_angstrom": {"Al": [[0.408, 1.953, 6.175], [2.53, 4.344, 6.659], [8.202, 6.661, 2.135], [8.04, 10.983, 5.887]], "Ca": [[2.54, 4.58, 2.948], [8.053, 6.342, 5.854], [1.051, 9.427, 9.675], [0.038, 9.285, 4.676], [6.358, 8.864, 1.979], [3.745, 6.561, 0.609]], "N": [[5.976, 1.81, 1.311], [8.482, 8.0, 0.954], [0.855, 7.159, 9.064], [3.444, 8.96, 9.372], [10.034, 2.226, 5.042], [0.635, 7.403, 6.066], [3.991, 0.805, 5.063], [10.157, 4.402, 10.087], [2.199, 2.191, 3.376], [2.752, 5.599, 5.213], [5.632, 6.625, 5.533], [9.281, 7.199, 7.733], [3.346, 8.967, 1.33], [0.523, 3.563, 1.776], [1.429, 4.568, 8.135], [8.429, 9.406, 9.432], [10.442, 2.682, 7.562], [8.121, 1.342, 7.06], [2.144, 0.346, 9.251], [10.743, 0.829, 2.688], [1.471, 0.809, 1.006], [3.541, 6.077, 9.338], [3.335, 7.705, 6.849], [0.755, 2.649, 10.076], [5.208, 9.542, 6.116], [7.506, 10.559, 0.718], [0.785, 9.247, 2.424], [10.343, 10.126, 0.212]], "O": [[2.057, 6.765, 2.16], [3.433, 2.009, 10.55], [8.273, 1.827, 3.114], [8.854, 6.522, 3.744], [1.272, 0.507, 5.528], [1.55, 5.194, 10.861], [5.463, 8.199, 10.979], [7.025, 3.931, 2.593], [8.255, 4.021, 6.075], [2.036, 2.745, 6.009], [4.75, 10.838, 10.676], [6.395, 6.407, 2.318], [4.351, 4.27, 6.615], [5.161, 10.033, 3.351], [4.929, 4.584, 3.981], [4.57, 0.969, 8.155], [8.148, 9.479, 6.775], [8.507, 2.842, 0.709], [7.362, 4.742, 10.294], [6.606, 0.437, 5.021], [6.704, 1.363, 9.778], [9.212, 10.715, 4.575], [2.472, 8.276, 4.259], [4.578, 4.675, 1.47], [9.082, 5.336, 1.276], [10.733, 9.281, 7.785], [5.491, 7.697, 8.06]], "Si": [[3.835, 7.534, 8.532], [0.477, 3.939, 0.149], [10.991, 7.464, 7.62], [2.227, 7.21, 5.589], [2.238, 8.376, 2.536], [9.024, 2.635, 6.473], [0.128, 3.618, 8.751], [7.385, 2.46, 1.911], [3.776, 0.725, 9.503], [8.728, 4.348, 11.03], [0.95, 1.964, 2.262], [9.09, 8.884, 7.985], [2.521, 1.509, 4.866], [4.51, 5.401, 5.38], [6.471, 0.667, 0.179], [5.214, 10.63, 4.837], [5.037, 7.926, 6.399], [1.792, 1.427, 10.487], [5.736, 4.937, 2.581], [8.716, 9.493, 0.13], [9.559, 1.096, 3.835], [1.859, 5.805, 9.267], [4.155, 9.17, 10.891], [0.236, 10.611, 1.553]], "Sr": [[5.832, 2.326, 6.351], [6.277, 10.218, 8.369], [5.289, 3.57, 10.306], [2.894, 10.278, 6.961], [10.926, 7.182, 0.755], [9.147, 1.12, 9.497], [7.311, 7.058, 9.722], [3.881, 0.625, 2.171], [9.542, 4.251, 3.545]]}}, "run_times": ["melt and quench on the learned potential PET-MAD-S 1.6 (with VASP's single points, to correct its pressure), 6 runs (96 to 103 atoms): 6,322 to 6,825 s each on 4 vCPUs (AMD EPYC).", "r²SCAN+rVV10 relaxation in VASP, 6 runs (96 to 103 atoms): 271 to 752 s each on 16 vCPUs (AMD EPYC, Intel Xeon).", "r²SCAN response to a field in VASP, 4 runs (98 to 100 atoms): 577 to 2,194 s each on 16 vCPUs (AMD EPYC, Intel Xeon).", "r²SCAN+rVV10 force constants in VASP, 4 runs (98 to 100 atoms): 603 to 851 s each on 16 vCPUs (AMD EPYC, Intel Xeon).", "r²SCAN+rVV10 elastic constants in VASP, 6 runs (96 to 103 atoms): 775 to 1,571 s each on 16 vCPUs (AMD EPYC, Intel Xeon).", "HSE06 levels in VASP, 4 runs (98 to 100 atoms): 92 to 236 s each on 16 vCPUs (AMD EPYC, Intel Xeon).", "r²SCAN optical spectrum in VASP, 4 runs (98 to 100 atoms): 499 to 656 s each on 16 vCPUs (AMD EPYC, Intel Xeon)."]}